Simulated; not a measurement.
{"formula": "Ba(BrO3)2", "space_group": "Fdd2", "property": "refractive index and optical absorption", "method": {"name": "r²SCAN by independent particles, moved to HSE06's gap, without excitons, local fields, phonons or spin–orbit coupling", "program": "dft", "known_error": "In our tests on 54 crystals with direct gaps over 1.2 eV, it missed the refractive index measured below the gap by 3% on average, while Abbe numbers were about a quarter too high, and absorption near the edge was often only half the measured."}, "notes": ["The onsets share the error of HSE06's gap. In our tests on 19 crystals other than halides to which it gave over 6 eV, HSE06 missed the measured gap, mostly an edge of absorption, by 0.65 eV on average, and was usually too narrow.", "Coordinates of k are in the reciprocal axes of the conventional cell.", "The remaining notes are on the crystal's structure and ground state.", "A real form can lie above another if it is made at high pressure or temperature. DFT can also misrank two forms, as r²SCAN puts rutile above anatase, and hcp Co above bcc.", "The gap in r²SCAN is typically 20 to 30% too narrow, by our tests."], "structure": {"cell": {"a": 12.192, "b": 13.639, "c": 7.847}, "sites": [["Ba", "8a", 0, 0, 0], ["Br", "16b", 0.0549, 0.2298, 0.6935], ["O", "16b", 0.023, 0.3672, 0.235], ["O", "16b", 0.0386, 0.1916, 0.1206], ["O", "16b", 0.1241, 0.4476, 0.7738]], "relaxed_in": "r²SCAN", "starting_structure": "a calculated one from the Materials Project"}, "values": {"refractive_index_at_long_wavelengths": 1.74, "electronic_permittivity": 3.03, "refractive_index_at_589_nm": 1.77, "refractive_index_at_589_nm_by_polarisation": {"along a": 1.79, "along b": 1.8, "along c": 1.7}, "birefringence_at_long_wavelengths": 0.093, "birefringence_at_589_nm": 0.1, "abbe_number": 40, "onset_of_direct_absorption_at_1_per_μm_eV": 6.28, "onset_above_band_gap_eV": 0.13, "onset_of_direct_absorption_at_10_per_μm_eV": 6.36, "direct_absorption_at_589_nm_per_μm": 0, "efficiency_of_an_ideal_solar_cell_0.5_μm_thick_by_direct_absorption_percent": 0.0}, "ground_state": {"method": "r²SCAN", "program": "dft", "energy_above_hull_meV_per_atom": 131, "magnetic_order": "none"}, "notes_on_the_results": {"notes": ["Every transition is moved up by 1.19 eV, which makes the least direct gap 6.28 eV, as in HSE06. The band gap in HSE06 is 6.15 eV, and without phonons nothing is absorbed between the two.", "The transition across r²SCAN's least direct gap, at a point near k = (0.67, 0, 0), is weak: its Kane energy 2|p|²/m is 0.49 eV, as a mean over polarisations (0.00 along a, 1.5 along b and 0.00 along c). The first transition at that point whose mean Kane energy is 1 eV or more lies 1.07 eV higher. But absorption is strong just above that gap, so the transition across the least direct gap doesn't describe the edge.", "The polarisations' onsets lie close together: their spread, from where one reaches 1 per μm to where all do, is 0.05 eV.", "Up to 13 eV, the mean ε₂, smoothed by 0.1 eV, has peaks of 3.3 at 6.6 eV, 4.5 at 7.2 eV, 4.4 at 8.8 eV and 4.1 at 12.7 eV.", "The remaining notes are on the crystal's structure and ground state.", "Another structure of this formula, a measured one (COD 7222997) in space group C2/c, lies 12 meV per atom below the crystal."]}, "run_times": {"this_property": ["HSE06 single point with band energies (18 atoms, 3×3×3 k-mesh, bands at 6 k-points): 20 s on 16 vCPUs (AMD EPYC).", "r²SCAN single point with independent-particle optics (18 atoms, 48 k-points, 24-point k-mesh for the optics, 135 bands, k·p interpolation between the k-points): 65 s on 4 vCPUs (AMD EPYC).", "r²SCAN single point with independent-particle optics (18 atoms, 48 k-points, 1 k-point for the optics, 49 empty bands): 27 s on 4 vCPUs (AMD EPYC).", "Together these used 11 vCPU-minutes."]}}